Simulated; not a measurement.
{"formula": "V(CO3)2", "space_group": "I-42d", "property": "magnetic ground state among collinear orders", "method": {"name": "r²SCAN+U (U = 1 eV on V)", "program": "dft", "known_error": "On oxides and halides with a U in our tests, it told rightly whether a magnet has a net moment or is an antiferromagnet in 158 of 184, missed measured ordered moments by 0.3 μB on average, and gave an order to 10 of 11 that really have none. Its competing phases and elements may have used any of our builds. Put on one zero, their energies agreed within 0.13 meV per atom in nine of ten, but about one magnetic run in fifty ended in another state."}, "notes": ["The moments are spins alone, and a site's is that within a sphere whose radius is about 0.4 of its atom's shortest bond.", "A U can give moments to a compound with one d electron that really has none, as it does the metal SrVO₃, and VO₂, whose ions really pair."], "caution": "Some of these results are doubtful; see the notes after them.", "structure": {"cell": {"a": 9.779, "c": 8.969}, "sites": [["V", "8d", 0.2134, 0.25, 0.125], ["C", "16e", 0.0507, 0.202, 0.8488], ["O", "16e", 0.0673, 0.7009, 0.462], ["O", "16e", 0.0648, 0.2043, 0.9895], ["O", "16e", 0.1554, 0.1961, 0.7626]], "relaxed_in": "r²SCAN+U (U = 1 eV on V)", "starting_structure": "a calculated one from the Alexandria database"}, "values": {"magnetic_order": "antiferromagnetic", "kind_of_order_is_decided_in_this_method": true, "net_moment_μB_per_formula_unit": 0.0, "site_moments_μB": {"V": [0.81, -0.81]}, "list_of_orders": [{"order": "the ground state's order (spins opposed in all of the V–V pairs at 4.54 Å, half at 5.07 Å and all at 6.43 Å)", "energy_meV_per_magnetic_atom": -2.9}, {"order": "spins opposed in all of the V–V pairs at 4.54 Å, half at 5.07 Å and none at 6.43 Å", "energy_meV_per_magnetic_atom": -2.9}, {"order": "spins opposed in half of the V–V pairs at 4.54 Å, 1/4 at 5.07 Å and half at 6.43 Å", "energy_meV_per_magnetic_atom": -0.6}, {"order": "spins opposed in half of the V–V pairs at 4.54 Å, half at 5.07 Å and half at 6.43 Å", "energy_meV_per_magnetic_atom": -0.3}, {"order": "parallel spins", "energy_meV_per_magnetic_atom": 0}]}, "ground_state": {"method": "r²SCAN+U", "program": "dft", "energy_above_hull_meV_per_atom": 73}, "notes_on_the_results": {"notes": ["By their coarse meshes of k-points, the list's energies can be several meV off.", "Another structure of this formula, one from the Materials Project in space group P2_1/c, lies 20 meV per atom below the crystal.", "Spins are opposed in all of the V–V pairs at 4.54 Å and in half at 5.07 Å. The spins form (101) layers 1.4 to 1.9 Å apart, two up and two down.", "This is the lowest state found from nine collinear starts. The list's distances and energies, per V, are from rougher runs with fewer k-points, on the structure relaxed from parallel spins. With the full k-points, and relaxed only where that promised a gain, this state lies 2.9 meV per V below parallel spins. Relaxing this order promised next to no gain, so its structure is the one to which the parallel start relaxed. The list leaves out further states, from −0.1 up.", "The electrons with a U may settle in several states, and this is the lowest that a search found in this cell."]}}